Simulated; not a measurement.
{"formula": "PuIrIn5", "space_group": "P4/mmm", "property": "plasma frequency and Fermi velocity", "method": {"name": "r²SCAN", "program": "The DFT code and BoltzTraP2 26.3.1", "known_error": "In our tests on 28 metals, its plasma frequencies missed the measured ones by 13% in the median and were mostly too high, most of all in the magnets Fe and FeSn, at 1.7 and 2.6 times the measured."}, "notes": ["BoltzTraP2 interpolated the bands from 1080 irreducible k-points. The sums over the Fermi surface are at 300 K, without spin–orbit coupling. The plasma frequency is Drude's, unscreened. All electrons are taken to have one mean free path λ, which isn't calculated. Correlations that make electrons heavier are left out.", "In reality an actinide's 5f bands are much changed by spin–orbit coupling and by correlation, which are left out, so these figures are only a rough guide wherever those bands reach the Fermi level.", "These are the figures of the magnetic order that is given, and can change much with that order.", "The remaining notes are on the crystal's structure and ground state.", "A partly filled 5f shell has several states in r²SCAN, and a calculation can end in one that is up to 0.1 eV per atom above the lowest, with another gap and another ranking of the magnetic orders. In our tests, r²SCAN's volumes for metals with moments on plutonium ran from 6% too small to 10% too large.", "The ground state's moments on plutonium are the spins alone, without the orbital moments that spin–orbit coupling brings. The real moments on plutonium, and their order, may be quite different, and in many such metals they vanish.", "DFT can miss strong correlation in the 5f bands of plutonium, so the real states at the Fermi level may be quite different.", "r²SCAN can give a metal moments that are too large, or that the real one lacks, and can choose the wrong order."], "caution": "The crystal's structure or ground state is in some doubt; see the notes after the results.", "structure": {"cell": {"a": 4.656, "c": 7.494}, "sites": [["Pu", "1a", 0, 0, 0], ["Ir", "1b", 0, 0, 0.5], ["In", "1c", 0.5, 0.5, 0], ["In", "4i", 0, 0.5, 0.3018]], "relaxed_in": "r²SCAN", "starting_structure": "a calculated one from the Alexandria database"}, "values": {"plasma_frequency_eV": 2.88, "rms_fermi_velocity_1e5_m_per_s": 3.68, "resistivity_times_mean_free_path_1e-16_ohm_m2": 24.5, "lowest_plasma_frequency_eV": 2.59, "highest_plasma_frequency_eV": 3.02, "resistivity_times_mean_free_path_along_best_axis_1e-16_ohm_m2": 23.2, "resistivity_times_mean_free_path_along_worst_axis_1e-16_ohm_m2": 27.6}, "ground_state": {"method": "r²SCAN", "program": "dft", "energy_above_hull_meV_per_atom": 0, "magnetic_order": "antiferromagnetic"}, "notes_on_the_results": {"notes": ["The plasma frequency is 3.02 eV in the ab plane and 2.59 along c, with a root mean square of 2.88. On their own k-mesh, these sums have 0.55 states per eV and atom at the Fermi level.", "The resistivity times λ is 23.2 × 10⁻¹⁶ Ω m² in the ab plane and 27.6 along c, with a harmonic mean of 24.5.", "The remaining notes are on the crystal's structure and ground state.", "Spin–orbit coupling takes the ground state's density of states at the Fermi level from 0.52 to 0.69 per eV per atom. So large a change may come from a sharp peak, and is then unreliable."]}, "run_times": {"this_property": ["r²SCAN single point with band energies, 10 runs (14 atoms, 288 k-points, spin-polarised): from 51 s (bands at 36 k-points) to 4.0 min (bands at 540 k-points) on 16 vCPUs (Intel Xeon), summing to 23 min.", "BoltzTraP2, band interpolation and Boltzmann transport, 5 runs (14 atoms, 18 bands): from 3 s (36 irreducible k-points) to 12 s (1,080 irreducible k-points) on 4 vCPUs (Intel Xeon), summing to 29 s.", "Together these used 6.1 vCPU-hours."]}}